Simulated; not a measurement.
{"formula": "MnNi", "space_group": "Pm-3m", "property": "dilute substitutional solute", "of": {"solute": "Si"}, "method": {"name": "r²SCAN supercell, relaxed in a fixed cell and corrected for its strain", "program": "dft", "known_error": "In pure non-magnetic metals, plain r²SCAN missed 22 measured heats of solution by 0.13 eV on average and up to 0.5, 32 changes of volume by 0.6 Å³ and up to 3.8, with transition metals' the worst, and 18 bindings with a vacancy by 0.07 eV and up to 0.2, and all three heats at saturation were 0.3 to 0.7 eV too high; no compound was checked; no magnet was checked in this functional."}, "notes": ["One atom of Si took the place of one of Mn or Ni in a ferromagnetic supercell of 64 atoms that repeats every 10.1 Å, and the atoms were relaxed in the fixed cell. Each of two unlike sites was calculated.", "The remaining notes are on the crystal's structure and ground state.", "r²SCAN can give a metal moments that are too large, or that the real one lacks, and can choose the wrong order.", "r²SCAN's large moments on Mn made several metals' volumes over 5% too large in our tests."], "values": {"replaces": "Mn", "heat_of_solution_from_its_element_eV": -0.62, "chemical_potential_of_the_replaced_atom_for_that_heat_from_its_element_eV": -0.47, "heat_of_solution_at_saturation_eV": 0.74, "change_of_volume_Å3_per_solute_atom": -3.6}, "structure": {"cell": {"a": 2.921}, "sites": [["Mn", "1a", 0, 0, 0], ["Ni", "1b", 0.5, 0.5, 0.5]], "relaxed_in": "r²SCAN", "starting_structure": "a calculated one from the Materials Project"}, "ground_state": {"method": "r²SCAN", "program": "dft", "energy_above_hull_meV_per_atom": 0, "magnetic_order": "ferromagnetic"}, "notes_on_the_results": {"notes": ["Its heat of solution on Mn is −0.62 eV, counted from Si (space group Fd-3m), so dissolving it gives off heat. That is for the growth of the host that favours the solute most, with a chemical potential, counted from the element at 0 K, of −0.47 eV for Mn, in equilibrium with solid MnNi₃ from the Materials Project. The heat would be −0.22 eV on Ni, in the growth that favours each. So those differences needn't be site preferences. The Si prefers the site of Mn to that of Ni by 0.86 eV where the host is grown poorest in Mn, and the site of Ni to that of Mn by 0.07 eV where it is poorest in Ni. At saturation the heat on Mn is 0.74 eV, with chemical potentials, counted from the elements at 0 K, of −1.09 eV for Si and −0.20 eV for Mn, in equilibrium with solid Mn₆Ni₁₆Si₇ from the Materials Project and solid Mn₃Ni₂Si from the Materials Project. The higher the heat at saturation, the less dissolves.", "With the Si on Mn, relaxing moves the nearest atoms: 8 Ni by 0.06 Å inwards; 6 Mn by under 0.01 Å. The Si stays on the site, and as nearest neighbours has 8 Ni at 2.47 Å and 6 Mn at 2.92 Å. By the cell's stress and the host's bulk modulus, each atom of Si would shrink the crystal by 3.6 Å³, or 29% of a mean atom's volume. The Si has next to no moment. It changes the crystal's net moment by −4.32 μB.", "On Ni the Si would change the volume by +1.3 Å³, and has 8 Mn at 2.55 Å and 6 Ni at 2.92 Å.", "No site between the atoms was calculated. Each cell was relaxed again after the Si had been pushed 0.3 Å off its place, so that no symmetry could hold it. That gained no more than 0.02 eV. A lower form may still have been missed. Zero-point motion and the entropy of vibrations are left out."]}, "run_times": {"this_property": ["Choice of a supercell: 3 s on 16 vCPUs (AMD EPYC).", "r²SCAN single point (2 atoms, 6,912 k-points, spin-polarised): 10 s on 4 vCPUs (AMD EPYC).", "r²SCAN single point, 2 runs (2 atoms, 6,912 k-points, spin-polarised): 9 s each on 4 vCPUs (AMD EPYC).", "r²SCAN single point, 2 runs (64 atoms, 6×6×6 k-mesh, spin-polarised): 2.2 to 2.6 min each on 16 vCPUs (AMD EPYC).", "r²SCAN relaxation in a fixed cell, 6 runs (64 atoms, 3×3×3 k-mesh, spin-polarised): from 30 s (3 steps) to 5.0 min (5 steps) on 16 vCPUs (AMD EPYC), summing to 12 min.", "Together these used 4.4 vCPU-hours.", "Its runs, timed or not, include those on the perfect crystal, but not any shared ones behind its elements' energies and its competing phases."]}}